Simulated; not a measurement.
{"material": "Fd-3m LiZn(111) on P6₃/mmc Ti₃Al(0001)", "family": "joints between two conductors", "design": {"substrate": "Ti3Al", "film": "LiZn", "fit": 1}, "method": "One abrupt interface between two stoichiometric slabs in vacuum, at 0 K, with the film strained to the substrate. Indices are on the axes of each space group's standard setting. Each crystal was relaxed beforehand in r²SCAN+rVV10 in VASP. The learned potential PET-MAD ranked its faces and endings, and with D3 chose the arrangement, and but for magnetic metals and some other magnets set the film's thinning and inner displacements and each slab's far face, which DFT holds as they are. r²SCAN+rVV10 in our DFT code (PAW, 480 eV, dipole correction) relaxed up to 6 Å on each side of the interface, and the same atoms of each slab alone, for up to three pairs of endings. The values are those of the pair with the highest work of separation less the cost of its two cuts, which is the potential's less what the bare slabs gain in DFT.", "check_against_measurements": {"summary": "The works were compared with published values for 30 pairs. The 6 pairs of solid elements, whose values rest on estimated surface energies, were 0.27 J/m² off (root mean square), but the 24 of a metal on a carbide, nitride or boride, mostly measured as liquid drops and then raised by 28% (the median by which the solid metals' calculated surface energies exceed their liquids' measured surface tensions), were 1.3 J/m² too high on average, and their differences hardly beat predicting none (1.15 against 1.26 J/m²). The work functions of 41 faces, nearly all of elements, were 0.31 eV off, and 0.11 eV too low on average. Works between other compounds, and the distance, are unchecked. About a fifth of the library was added after this comparison: most of its magnets, ordered alloys and semimetals, every crystal of over 24 atoms, and those with Pr, Nd or a noble gas.", "properties": {"work of separation": {"bar": "missed, with an error in a change of 1.18 J/m², against a bar of 0.45 and 1.44 for predicting no change", "least_change_taken_as_resolved": "1.45 J/m²"}, "contact potential": {"bar": "missed, with an error in a change of 0.41 eV, against a bar of 0.30 and 0.82 for predicting no change", "least_change_taken_as_resolved": "0.45 eV"}}}, "warnings": ["Nothing tests how far the two crystals would react in time, or whether this interface could be grown. Other faces, endings or oxygen contents can give very different values."], "caution": "Some of these results are doubtful; see the notes after them.", "substrate": {"formula": "Ti3Al", "space_group": "P6_3/mmc", "lattice_lengths_A": [5.74, 5.74, 4.624], "face": "(0001)", "cells_in_the_ending": 1, "outer_planes_before_relaxing": "Ti₃Al, Ti₃Al at 2.3 Å", "on_the_relaxed_bare_face": "each element's outermost atom lies at a depth of 0.0 Å for Al and 0.1 Å for Ti", "bare_work_function_eV": 4.36}, "film": {"formula": "LiZn", "space_group": "Fd-3m", "lattice_lengths_A": [6.076, 6.076, 6.076], "face": "(111)", "cells_in_the_ending": 1, "outer_planes_before_relaxing": "Li, Zn at 0.9 Å, Zn at 1.8 Å, Li at 2.6 Å", "on_the_relaxed_bare_face": "each element's outermost atom lies at a depth of 0.0 Å for Li and 1.2 Å for Zn", "note": "The lattice lengths are the unstrained crystal's, and the bare levels the strained film's.", "bare_work_function_eV": 2.96}, "fit": "7 cells of LiZn(111) on 4 of Ti₃Al(0001), with [3-1-2] along [11-20], in 114.2 Å² and 192 atoms; the film is strained by +1.0% and +1.0% in the plane and −0.1% along its normal", "values": {"work_of_separation_J_per_m2": 2.17, "shortest_distance_across_A": 2.55, "contact_potential_eV": -1.39}, "standard_errors": {}, "definitions": {"work_of_separation_J_per_m2": "The energy to part the interface into two relaxed slabs, with the film still strained.", "shortest_distance_across_A": "The shortest distance between an atom of the substrate and one of the film.", "contact_potential_eV": "The film's work function less the substrate's, on the bare faces that join."}, "search": ["the learned potential PET-MAD, with D3's dispersion, relaxed 32 placings, and has a work of separation of 2.26 J/m² for this one", "Ti₃Al ends, before relaxing and in one cell of its face, in Ti₃Al, Ti₃Al at 2.3 Å", "LiZn ends, before relaxing and in one cell of its face, in Li, Zn at 0.9 Å, Zn at 1.8 Å, Li at 2.6 Å"], "other_endings": [], "bonding": "shortest distance across 2.55 Å (Li–Al, the film's atom first); contacts within 1.17 times their covalent radii and 0.7 Å of both atoms' shortest: Li–Al 5.3 per nm² at 2.55–2.86 Å, Zn–Ti 19.3 per nm² at 2.64–3.25 Å, Li–Ti 14.0 per nm² at 2.66–3.30 Å, Zn–Al 2.6 per nm² at 2.72–2.84 Å", "structure": {"cell_A": [[11.481, 0.0, 0.0], [-5.74, 9.943, 0.0], [0.0, 0.0, 38.4]], "symbols": "Ti Ti Ti Al Ti Ti Ti Al Ti Ti Ti Al Ti Ti Ti Al Ti Ti Ti Al Ti Ti Ti Al Ti Ti Ti Al Ti Ti Ti Al Ti Ti Ti Al Ti Ti Ti Al Ti Ti Ti Al Ti Ti Ti Al Ti Ti Ti Al Ti Ti Ti Al Ti Ti Ti Al Ti Ti Ti Al Ti Ti Ti Al Ti Ti Ti Al Ti Ti Ti Al Ti Ti Ti Al Li Zn Zn Li Li Zn Zn Li Li Zn Zn Li Li Zn Zn Li Li Zn Zn Li Li Zn Zn Li Li Zn Zn Li Li Zn Zn Li Li Zn Zn Li Li Zn Zn Li Li Zn Zn Li Li Zn Zn Li Li Zn Zn Li Li Zn Zn Li Li Zn Zn Li Li Zn Zn Li Li Zn Zn Li Li Zn Zn Li Li Zn Zn Li Li Zn Zn Li Li Zn Zn Li Li Zn Zn Li Li Zn Zn Li Li Zn Zn Li Li Zn Zn Li Li Zn Zn Li Li Zn Zn Li Li Zn Zn Li", "substrate_atoms": 80, "positions_from_the_learned_potential_A": [[1.52, 0.87, 7.23], [2.87, 3.21, 7.23], [4.21, 0.88, 7.23], [-0.0, 3.31, 7.13], [1.42, 4.13, 9.46], [0.0, 1.68, 9.46], [-1.41, 4.13, 9.46], [2.87, 1.66, 9.51], [1.46, 0.85, 11.8], [2.87, 3.28, 11.8], [4.28, 0.85, 11.8], [-0.0, 3.31, 11.8], [1.41, 4.11, 14.14], [0.01, 1.66, 14.14], [-1.38, 4.1, 14.11], [2.88, 1.68, 14.12], [1.56, 0.85, 16.42], [2.88, 3.35, 16.49], [4.33, 0.81, 16.34], [0.01, 3.22, 16.46], [-1.35, 5.85, 7.23], [-0.0, 8.18, 7.23], [1.34, 5.85, 7.23], [-2.87, 8.28, 7.13], [-1.45, 9.1, 9.46], [-2.87, 6.66, 9.46], [-4.28, 9.1, 9.46], [0.0, 6.63, 9.51], [-1.41, 5.82, 11.8], [-0.0, 8.25, 11.8], [1.41, 5.82, 11.8], [-2.87, 8.29, 11.8], [-1.48, 9.1, 14.11], [-2.89, 6.65, 14.16], [-4.25, 9.13, 14.11], [-0.02, 6.64, 14.07], [-1.36, 5.75, 16.32], [-0.01, 8.25, 16.36], [1.38, 5.85, 16.29], [-2.86, 8.29, 16.43], [7.26, 0.87, 7.23], [8.61, 3.21, 7.23], [9.95, 0.88, 7.23], [5.74, 3.31, 7.13], [7.16, 4.13, 9.46], [5.74, 1.68, 9.46], [4.33, 4.13, 9.46], [8.61, 1.66, 9.51], [7.21, 0.85, 11.8], [8.61, 3.28, 11.8], [10.02, 0.85, 11.8], [5.74, 3.31, 11.8], [7.15, 4.18, 14.14], [5.76, 1.69, 14.12], [4.31, 4.11, 14.09], [8.58, 1.66, 14.08], [7.19, 0.91, 16.52], [8.66, 3.27, 16.32], [9.93, 0.77, 16.26], [5.74, 3.37, 16.36], [4.39, 5.85, 7.23], [5.74, 8.18, 7.23], [7.08, 5.85, 7.23], [2.87, 8.28, 7.13], [4.29, 9.1, 9.46], [2.87, 6.66, 9.46], [1.46, 9.1, 9.46], [5.74, 6.63, 9.51], [4.34, 5.82, 11.8], [5.74, 8.25, 11.8], [7.15, 5.82, 11.8], [2.87, 8.29, 11.8], [4.28, 9.07, 14.05], [2.86, 6.66, 14.06], [1.45, 9.13, 14.13], [5.77, 6.62, 14.1], [4.3, 5.84, 16.24], [5.74, 8.33, 16.25], [7.15, 5.88, 16.7], [2.88, 8.25, 16.32], [8.36, 3.3, 31.27], [6.73, 1.41, 30.08], [9.19, 0.93, 29.62], [8.37, 3.3, 28.62], [6.73, 1.41, 27.6], [9.19, 0.93, 26.9], [8.37, 3.3, 26.0], [6.73, 1.41, 25.12], [9.19, 0.93, 24.25], [8.37, 3.3, 23.37], [6.74, 1.42, 22.56], [9.24, 0.96, 21.56], [8.45, 3.32, 20.87], [6.86, 1.23, 20.06], [8.99, 1.75, 18.67], [2.58, 9.22, 18.65], [4.26, 1.88, 31.27], [-3.11, 9.93, 30.08], [-0.65, 9.46, 29.62], [4.27, 1.88, 28.62], [-3.11, 9.93, 27.6], [-0.65, 9.46, 26.9], [4.27, 1.88, 26.0], [-3.11, 9.93, 25.12], [-0.65, 9.46, 24.25], [4.27, 1.88, 23.37], [-3.07, 9.93, 22.69], [-0.5, 9.4, 21.66], [4.04, 1.44, 20.83], [3.02, 0.02, 18.65], [-0.21, 9.56, 18.73], [-1.87, 7.11, 18.65], [1.8, 8.98, 31.27], [0.17, 7.09, 30.08], [2.63, 6.61, 29.62], [1.81, 8.98, 28.62], [0.17, 7.09, 27.6], [2.63, 6.61, 26.9], [1.81, 8.98, 26.0], [0.17, 7.09, 25.12], [2.63, 6.61, 24.25], [1.81, 8.98, 23.37], [0.18, 7.05, 22.58], [2.7, 6.53, 21.51], [1.76, 8.7, 20.86], [0.69, 7.15, 18.76], [2.78, 5.81, 18.59], [0.57, 4.52, 18.58], [0.16, 0.46, 31.27], [4.27, 8.51, 30.08], [6.73, 8.03, 29.62], [0.17, 0.46, 28.62], [4.27, 8.51, 27.6], [6.73, 8.03, 26.9], [0.17, 0.46, 26.0], [4.27, 8.51, 25.12], [6.73, 8.04, 24.25], [0.17, 0.46, 23.37], [4.2, 8.44, 22.68], [6.66, 7.93, 21.71], [1.17, 0.34, 20.62], [4.64, 8.99, 20.38], [-4.44, 8.1, 18.75], [4.63, 7.47, 18.5], [-2.3, 7.56, 31.27], [7.55, 5.67, 30.08], [-1.47, 5.19, 29.62], [-2.29, 7.56, 28.62], [7.55, 5.67, 27.6], [-1.47, 5.19, 26.9], [-2.29, 7.56, 26.0], [7.55, 5.67, 25.12], [-1.47, 5.19, 24.25], [-2.29, 7.56, 23.37], [7.51, 5.6, 22.46], [-1.56, 5.4, 21.38], [-2.48, 8.08, 20.8], [7.49, 5.76, 19.79], [-1.98, 4.41, 18.67], [7.09, 3.38, 18.66], [0.98, 4.72, 31.27], [-0.65, 2.83, 30.08], [1.81, 2.35, 29.62], [0.99, 4.72, 28.62], [-0.65, 2.83, 27.6], [1.81, 2.35, 26.9], [0.99, 4.72, 26.0], [-0.65, 2.83, 25.12], [1.81, 2.35, 24.25], [0.99, 4.72, 23.37], [-0.69, 2.94, 22.59], [1.74, 2.55, 21.68], [0.93, 4.94, 20.85], [-0.53, 2.64, 20.09], [1.85, 2.32, 18.84], [-0.15, 0.51, 18.58], [5.08, 6.14, 31.27], [3.45, 4.25, 30.08], [5.91, 3.77, 29.62], [5.09, 6.14, 28.62], [3.45, 4.25, 27.6], [5.91, 3.77, 26.9], [5.09, 6.14, 26.0], [3.45, 4.25, 25.12], [5.91, 3.77, 24.25], [5.09, 6.14, 23.37], [3.48, 4.26, 22.6], [5.82, 3.66, 21.36], [5.04, 6.13, 20.78], [3.37, 3.98, 20.1], [5.2, 4.9, 18.54], [4.7, 2.23, 18.63]], "relaxed_positions_A": [[1.52, 0.87, 7.23], [2.87, 3.21, 7.23], [4.21, 0.88, 7.23], [-0.0, 3.31, 7.13], [1.42, 4.13, 9.46], [0.0, 1.68, 9.46], [-1.41, 4.13, 9.46], [2.87, 1.66, 9.51], [1.46, 0.85, 11.8], [2.87, 3.28, 11.8], [4.28, 0.85, 11.8], [0.0, 3.31, 11.8], [1.42, 4.12, 14.15], [-0.01, 1.66, 14.15], [-1.39, 4.11, 14.11], [2.86, 1.68, 14.11], [1.53, 0.83, 16.43], [2.89, 3.34, 16.48], [4.28, 0.84, 16.34], [0.01, 3.23, 16.45], [-1.35, 5.85, 7.23], [-0.0, 8.18, 7.23], [1.34, 5.85, 7.23], [-2.87, 8.28, 7.13], [-1.45, 9.1, 9.46], [-2.87, 6.66, 9.46], [-4.28, 9.1, 9.46], [0.0, 6.63, 9.51], [-1.41, 5.82, 11.8], [0.0, 8.25, 11.8], [1.41, 5.82, 11.8], [-2.87, 8.29, 11.8], [-1.47, 9.09, 14.11], [-2.91, 6.65, 14.17], [-4.24, 9.15, 14.12], [-0.02, 6.64, 14.07], [-1.37, 5.75, 16.32], [-0.03, 8.27, 16.37], [1.39, 5.87, 16.3], [-2.88, 8.3, 16.42], [7.26, 0.87, 7.23], [8.61, 3.21, 7.23], [9.95, 0.88, 7.23], [5.74, 3.31, 7.13], [7.16, 4.13, 9.46], [5.74, 1.68, 9.46], [4.33, 4.13, 9.46], [8.61, 1.66, 9.51], [7.21, 0.85, 11.8], [8.61, 3.28, 11.8], [10.02, 0.85, 11.8], [5.74, 3.31, 11.8], [7.14, 4.19, 14.16], [5.77, 1.69, 14.13], [4.29, 4.08, 14.1], [8.58, 1.66, 14.09], [7.17, 0.94, 16.52], [8.66, 3.3, 16.34], [9.92, 0.76, 16.28], [5.73, 3.37, 16.37], [4.39, 5.85, 7.23], [5.74, 8.18, 7.23], [7.08, 5.85, 7.23], [2.87, 8.28, 7.13], [4.29, 9.1, 9.46], [2.87, 6.66, 9.46], [1.46, 9.1, 9.46], [5.74, 6.63, 9.51], [4.34, 5.82, 11.8], [5.74, 8.25, 11.8], [7.15, 5.82, 11.8], [2.87, 8.29, 11.8], [4.29, 9.09, 14.06], [2.85, 6.67, 14.06], [1.45, 9.13, 14.14], [5.77, 6.62, 14.08], [4.3, 5.83, 16.22], [5.75, 8.32, 16.24], [7.11, 5.9, 16.66], [2.87, 8.25, 16.31], [8.39, 3.28, 31.35], [6.76, 1.39, 30.16], [9.22, 0.92, 29.7], [8.4, 3.28, 28.7], [6.76, 1.39, 27.68], [9.22, 0.92, 26.98], [8.4, 3.28, 26.08], [6.76, 1.39, 25.2], [9.22, 0.92, 24.33], [8.4, 3.28, 23.45], [6.79, 1.41, 22.62], [9.31, 0.93, 21.56], [8.47, 3.31, 20.92], [6.85, 1.22, 20.09], [8.97, 1.77, 18.67], [2.53, 9.24, 18.64], [4.29, 1.86, 31.35], [-3.09, 9.91, 30.16], [-0.63, 9.44, 29.7], [4.3, 1.86, 28.7], [-3.08, 9.91, 27.68], [-0.62, 9.44, 26.98], [4.3, 1.86, 26.08], [-3.08, 9.91, 25.2], [-0.62, 9.44, 24.33], [4.3, 1.86, 23.45], [-3.05, 9.91, 22.75], [-0.48, 9.42, 21.72], [4.01, 1.44, 20.87], [3.02, -0.01, 18.68], [-0.23, 9.53, 18.8], [-1.88, 7.15, 18.65], [1.83, 8.97, 31.35], [0.19, 7.07, 30.16], [2.65, 6.6, 29.7], [1.84, 8.97, 28.7], [0.2, 7.07, 27.68], [2.66, 6.6, 26.98], [1.84, 8.97, 26.08], [0.2, 7.07, 25.2], [2.66, 6.6, 24.33], [1.84, 8.97, 23.45], [0.21, 7.05, 22.66], [2.78, 6.53, 21.54], [1.74, 8.66, 20.89], [0.67, 7.13, 18.76], [2.77, 5.79, 18.61], [0.56, 4.52, 18.58], [0.19, 0.44, 31.35], [4.29, 8.49, 30.16], [6.76, 8.02, 29.7], [0.2, 0.44, 28.7], [4.3, 8.49, 27.68], [6.76, 8.02, 26.98], [0.2, 0.44, 26.08], [4.3, 8.49, 25.2], [6.76, 8.02, 24.33], [0.2, 0.44, 23.45], [4.24, 8.45, 22.76], [6.69, 7.92, 21.76], [1.12, 0.34, 20.72], [4.62, 8.85, 20.42], [-4.48, 8.08, 18.76], [4.57, 7.47, 18.47], [-2.27, 7.54, 31.35], [7.58, 5.65, 30.16], [-1.45, 5.18, 29.7], [-2.26, 7.55, 28.7], [7.58, 5.65, 27.68], [-1.44, 5.18, 26.98], [-2.26, 7.54, 26.08], [7.58, 5.65, 25.2], [-1.44, 5.18, 24.33], [-2.26, 7.54, 23.45], [7.52, 5.58, 22.52], [-1.54, 5.39, 21.44], [-2.43, 8.08, 20.83], [7.57, 5.77, 19.81], [-1.98, 4.42, 18.69], [7.08, 3.41, 18.69], [1.01, 4.7, 31.35], [-0.63, 2.81, 30.16], [1.83, 2.34, 29.7], [1.02, 4.7, 28.7], [-0.62, 2.81, 27.68], [1.84, 2.34, 26.98], [1.02, 4.7, 26.08], [-0.62, 2.81, 25.2], [1.84, 2.34, 24.33], [1.02, 4.7, 23.45], [-0.66, 2.92, 22.64], [1.76, 2.57, 21.72], [0.95, 4.96, 20.89], [-0.52, 2.66, 20.1], [1.88, 2.3, 18.84], [-0.2, 0.44, 18.63], [5.11, 6.12, 31.35], [3.47, 4.23, 30.16], [5.93, 3.76, 29.7], [5.12, 6.13, 28.7], [3.48, 4.23, 27.68], [5.94, 3.76, 26.98], [5.12, 6.12, 26.08], [3.48, 4.23, 25.2], [5.94, 3.76, 24.33], [5.12, 6.12, 23.45], [3.51, 4.24, 22.67], [5.83, 3.62, 21.41], [5.12, 6.09, 20.81], [3.41, 3.99, 20.14], [5.2, 4.93, 18.54], [4.72, 2.22, 18.65]], "largest_force_eV_per_A": 0.021}, "notes_on_the_results": {"warnings": ["The joined cell has rearranged, moving an atom of Zn in LiZn by 1.5 Å, and another search could end elsewhere."]}, "run_times": ["structure search with the learned potential PET-MAD and D3 (192 atoms): 343 s on 16 vCPUs (AMD EPYC).", "r²SCAN+rVV10 relaxation of a slab in our DFT code, 3 runs (80 to 192 atoms): 102 to 348 s each on 16 vCPUs (AMD EPYC).", "r²SCAN+rVV10 single point of a slab in our DFT code (192 atoms): 291 s on 60 vCPUs (Intel Xeon).", "r²SCAN+rVV10 single point of a slab in our DFT code, 2 runs (80 to 112 atoms): 60 to 167 s each on 16 vCPUs (AMD EPYC)."]}